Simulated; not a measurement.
{"formula": "SrFeTi(PO4)3", "space_group": "R3c", "property": "effective masses", "method": {"name": "r²SCAN+U without spin–orbit coupling or phonons, as the bare bands' conductivity masses, averaged over each edge's carriers at 300 K", "program": "The DFT code and BoltzTraP2 26.3.1"}, "notes": ["A carrier's mass is the harmonic mean over directions.", "The distance to the next band is the least at one k-point, among the states within 0.1 eV of the edge.", "The moments are held in their order, which a real crystal may have lost at 300 K. Another order, even of nearly the same energy, can halve or double a heavy mass.", "Values are capped at 50 mₑ. A heavier mass is only rough, and the interpolation's noise can make it far too light.", "These masses can depend strongly on the U, and with the same U two codes differed by a quarter in one of our tests. Real carriers in such a crystal may hop as small polarons, which are left out.", "Coordinates of k are in the reciprocal axes of the conventional cell.", "The remaining notes are on the crystal's structure and ground state.", "In our tests on oxides, the gap in r²SCAN with a U missed measured ones by 0.5 eV on average, and was about as often too wide as too narrow.", "r²SCAN+U can choose the wrong magnetic order, or give one to a crystal that really has none."], "caution": "Some of these results are doubtful; see the notes after them.", "structure": {"cell": {"a": 8.515, "c": 22.605}, "sites": [["Sr", "6a", 0, 0, 0.0006], ["Fe", "6a", 0, 0, 0.1483], ["Ti", "6a", 0, 0, 0.3493], ["P", "18b", -0.0011, 0.2881, 0.2478], ["O", "18b", 0.0386, 0.1935, 0.908], ["O", "18b", 0.0365, 0.2111, 0.1927], ["O", "18b", 0.1616, 0.4649, 0.9706], ["O", "18b", 0.1578, 0.4798, 0.2557]], "relaxed_in": "r²SCAN+U (U = 2.5 eV on Fe and 1.4 eV on Ti)", "starting_structure": "a calculated one from the Materials Project"}, "values": {"electron_mass_mₑ": "over 50", "electron_masses_by_direction_mₑ": {"in the ab plane": "over 50", "along c": "over 50"}, "electron_density_of_states_mass_mₑ": 31, "effective_density_of_conduction_states_at_300_K_per_cm3": 4.4e+21, "conduction_bottom_at": "near k = (0.16, 0.27, 0.26)", "distance_to_the_next_conduction_band_of_its_spin_eV": 0.03, "hole_mass_mₑ": 2.5, "hole_masses_by_direction_mₑ": {"in the ab plane": 1.9, "along c": 7.9}, "hole_density_of_states_mass_mₑ": 2.7, "effective_density_of_valence_states_at_300_K_per_cm3": 1.1e+20, "valence_top_at": "Γ", "distance_to_the_next_valence_band_of_its_spin_eV": 0.03}, "ground_state": {"method": "r²SCAN+U", "program": "dft", "energy_above_hull_meV_per_atom": 4, "magnetic_order": "antiferromagnetic"}, "notes_on_the_results": {"notes": ["The conduction band comes within 0.02 eV of its bottom at Γ too.", "Electrons, whose edge lies at a point near k = (0.16, 0.27, 0.26): 410 mₑ in the ab plane and 140 along c, with a harmonic mean of 250. Their band comes within 0.02 eV of that edge at Γ, where the gap counts as direct. Their density-of-states mass, with all bands and valleys, is 31.1 mₑ. At the edge's own wavevector, the next band of its spin lies 0.05 eV higher. Among the states within 0.1 eV of the edge, that vertical distance falls to about 0.03 eV."], "on_the_method": {"known_error": "We have no test on magnets or on bands as narrow as its electrons', whose masses depend strongly on the functional and the U, and whose real carriers often hop as small polarons."}}, "run_times": {"this_property": ["r²SCAN+U single point with band energies, 6 runs (36 atoms, 108 k-points, spin-polarised): from 35 s (bands at 3 k-points) to 5.0 min (bands at 320 k-points) on 16 vCPUs (AMD EPYC), summing to 15 min.", "BoltzTraP2, band interpolation and Boltzmann transport (36 atoms, 28 bands, 145 irreducible k-points): 7 s on 4 vCPUs (Intel Xeon).", "Together these used 4.0 vCPU-hours."]}}